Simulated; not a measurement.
{"formula": "Ag2TeF6", "space_group": "P4_2/mnm", "property": "Seebeck coefficient against doping and temperature", "of": {"carriers": "holes"}, "method": {"name": "Boltzmann equation at a constant relaxation time, on HSE06's bands with spin–orbit coupling, as our own script fitted them to its levels and r²SCAN's", "program": "The DFT code and BoltzTraP2 26.3.1", "known_error": "In our only tests with gaps over 1 eV in r²SCAN, on three oxides and TiCoSb, whose gaps reach 2.2 eV, it fell short of all 14 measured coefficients, typically by a third. Our checks add no k-points between the lines that a note describes, so a value can occasionally be off by several times what they show, above all where many bands cross near an edge, as in a supercell."}, "notes": ["Each mass is that of one parabolic band with as many holes and the same conductivity or Seebeck coefficient.", "While one sign of carrier conducts, the coefficient depends on how the relaxation time changes with energy, and not on its length. The second set of values has scattering in proportion to the density of states, which in doped crystals missed measurements by more, nearly always falling short, and sometimes had the wrong sign.", "Doping only moves the Fermi level in the static crystal's bands, which is crude at 10²¹ per cm³. Phonon drag and polarons are left out, and whether the crystal can be so doped or so heated isn't calculated.", "The remaining notes are on the crystal's structure and ground state.", "r²SCAN puts Cu's and Ag's filled d levels too high, so such a compound's gap is typically 1 to 2 eV too narrow, and can close."], "caution": "Some of these results are doubtful; see the notes after them.", "values": {"net_doping_per_cm3": [1e+18, 1e+19, 1e+20, 1e+21], "seebeck_coefficient_microvolt_per_K": {"300 K": [688, 489, 291, 93], "600 K": [739, 541, 342, 141], "900 K": [770, 571, 372, 172]}, "seebeck_coefficient_with_scattering_by_density_of_states_microvolt_per_K": {"300 K": [695, 497, 298, 99], "600 K": [744, 546, 347, 143], "900 K": [771, 572, 373, 171]}, "seebeck_coefficient_by_axis_microvolt_per_K": {"a": {"300 K": [688, 490, 291, 93], "600 K": [739, 541, 342, 141], "900 K": [769, 571, 372, 172]}, "c": {"300 K": [null, null, null, null], "600 K": [null, null, null, null], "900 K": [null, null, null, null]}}, "conductivity_over_relaxation_time_1e18_per_ohm_m_s": {"300 K": [0.012, 0.12, 1.2, 13], "600 K": [0.012, 0.12, 1.2, 13], "900 K": [0.012, 0.12, 1.2, 12]}, "conductivity_over_relaxation_time_by_axis_1e18_per_ohm_m_s": {"a": {"300 K": [0.018, 0.18, 1.8, 19], "600 K": [0.018, 0.19, 1.9, 19], "900 K": [0.019, 0.19, 1.9, 19]}, "c": {"300 K": [null, null, null, null], "600 K": [null, null, null, null], "900 K": [null, null, null, null]}}, "fermi_level_below_the_valence_band_top_eV": {"300 K": [-0.15, -0.09, -0.03, 0.07], "600 K": [-0.34, -0.22, -0.1, 0.06], "900 K": [-0.54, -0.36, -0.18, 0.04]}, "conductivity_mass_in_electron_masses": {"300 K": [2.4, 2.4, 2.3, 2.2], "600 K": [2.3, 2.3, 2.3, 2.2], "900 K": [2.3, 2.3, 2.3, 2.3]}, "seebeck_mass_in_electron_masses": {"300 K": [4.5, 4.5, 4.4, 3.3], "600 K": [3.4, 3.4, 3.3, 2.8], "900 K": [2.8, 2.8, 2.8, 2.5]}, "highest_power_factor_over_relaxation_time_1e10_W_per_m_K2_s": {"300 K": 14, "600 K": 26, "900 K": 37}, "doping_at_that_power_factor_per_cm3": {"300 K": 4e+20, "600 K": 7e+20, "900 K": 1e+21}, "seebeck_coefficient_at_that_power_factor_microvolt_per_K": {"300 K": 168, "600 K": 175, "900 K": 172}, "gap_of_these_bands_eV": 3.92}, "structure": {"cell": {"a": 5.33, "c": 10.876}, "sites": [["Ag", "4e", 0, 0, 0.3356], ["Te", "2a", 0, 0, 0], ["F", "4f", 0.2758, 0.2758, 0], ["F", "8j", 0.3163, 0.3163, 0.3567]], "relaxed_in": "r²SCAN", "starting_structure": "a calculated one from the Open Quantum Materials Database"}, "ground_state": {"method": "r²SCAN", "program": "dft", "energy_above_hull_meV_per_atom": 91, "magnetic_order": "none"}, "notes_on_the_results": {"notes": ["The bands are r²SCAN's, corrected by a fit to HSE06's own levels at 36 k-points. Near the edges the fit misses a point that is left out of it by about 7 meV, on average.", "The bands have a gap of 3.92 eV, against a gap of 2.82 eV in r²SCAN with spin–orbit coupling.", "Within 0.3 eV of their top, the valence bands have maxima at A (one valley, shared by 2 bands). Valleys with a barrier of under 15 meV between them count as one. Where two bands cross, the interpolation can make the crossing look like a valley.", "The sums count the calculated bands' states within 1.2 eV of the band edges, with BoltzTraP2's limit on the Fermi function's argument (fd._FD_XMAX) set to 60. For the second set, our script finds the mean squared velocity at each energy in bins of 0.005 meV, on up to eight randomly shifted k-meshes.", "BoltzTraP2 interpolated the bands from 432 k-points that symmetry leaves distinct, and misses further points near the edges by about 1 meV. The crystal's lattice planes lie up to 10.9 Å apart, so each k-point near a band edge was put on a line of 16 across the zone, at right angles to those planes. As a check, the sums were repeated with lines of half as many, and with a Fourier series that is smoother from one line to the next, each time with other random shifts. That changes the given tables of Seebeck coefficients and conductivities by 5% or less, with a coefficient's size taken as at least 86 μV/K and at most 500. Any that it changes by over 5%, or doesn't give, is null, as is an axis's coefficient wherever its conductivity is. So is any mass or power factor that rests on one, or itself changes by over 10%, or whose best doping isn't settled. The values along an axis are null wherever it conducts under 2% as well as the best, since the fit's errors of a few meV can exceed the bands' own dispersion along it.", "The values without an axis are for grains of all orientations side by side. It can conduct under 5% as well along c as it does at best, so the coefficient there is of little use.", "The highest power factor is sought among the dopings of 10¹⁷ to 10²¹ per cm³ that give the coefficient the carriers' own sign, and leave the Fermi level within 0.5 eV of the gap. At 900 K it is still rising at one of those limits."]}, "run_times": {"this_property": ["r²SCAN+SOC single point with band energies, 6 runs (18 atoms, 36 k-points): from 8 s (bands at 4 k-points) to 37 s (bands at 55 k-points) on 16 vCPUs, summing to 1.8 min.", "Gaussian-process model of a hybrid's correction to the bands, 3 runs: 2 to 3 s each on 4 vCPUs (Intel Xeon), summing to 7 s.", "HSE06+SOC single point with band energies, 4 runs (18 atoms, 16 k-points, light settings): from 53 s (bands at 6 k-points) to 73 s (bands at 9 k-points) on 32 vCPUs (Intel Xeon), summing to 4.2 min.", "r²SCAN+SOC single point with band energies, 5 runs (18 atoms, 36 k-points): from 28 s (bands at 67 k-points) to 61 s (bands at 68 k-points) on 16 vCPUs (Intel Xeon), summing to 3.9 min.", "BoltzTraP2, band interpolation and Boltzmann transport, 3 runs (18 atoms, 12 bands): from 23 s (432 irreducible k-points) to 25 s (235 irreducible k-points) on 4 vCPUs (AMD EPYC), summing to 71 s.", "BoltzTraP2, band interpolation and search for valleys (18 atoms, 12 bands, 102 irreducible k-points): 4 s on 4 vCPUs (AMD EPYC).", "Together these used 3.9 vCPU-hours."]}}